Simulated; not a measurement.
{"formula": "RuAsSe", "space_group": "P2_1", "property": "point defect", "of": {"defect": "As vacancy", "site": ["As", "2a", 0.3501, 0.6332, 0.3758]}, "method": {"name": "DD-RSH-CAM supercell at one k-point, with the atoms held where r²SCAN left them after a search in PBEsol, and corrected for its size", "program": "VASP 6.6.1, with our DFT code for the band gap and the permittivities, and pydefect 0.10.1 for the correction"}, "notes": ["Each charge's spin was chosen at a k-point that splits degenerate levels, and in PBEsol unless another came close there, so a higher one may be the true one."], "caution": "Some of these results are doubtful; see the notes after them.", "values": {"host_band_gap_eV": 1.52, "stable_charges": null, "transition_levels": [{"charges": "0/-1", "above_valence_band_eV": 0.85, "below_conduction_band_eV": 0.67}, {"charges": "-1/-2", "above_valence_band_eV": null, "below_conduction_band_eV": null}]}, "structure": {"cell": {"a": 6.12, "b": 6.09, "c": 6.201, "beta": 112.98}, "sites": [["Ru", "2a", 0.2243, 0, 0.4571], ["Ru", "2a", 0.2247, 0.4985, 0.9591], ["As", "2a", 0.1553, 0.1397, 0.0737], ["As", "2a", 0.3501, 0.6332, 0.3758], ["Se", "2a", 0.1603, 0.3748, 0.5672], ["Se", "2a", 0.3461, 0.8808, 0.8799]], "relaxed_in": "r²SCAN", "starting_structure": "a calculated one from the Open Quantum Materials Database"}, "ground_state": {"method": "r²SCAN", "program": "our DFT code", "energy_above_hull_meV_per_atom": 33, "magnetic_order": "none"}, "notes_on_the_results": {"notes": ["Charges from +3 to −3 were calculated, in a supercell of 72 atoms whose images lie 11.5 Å apart. There, at one mean-value k-point, away from Γ, VASP relaxed 23 defect structures with PBEsol, and then, with r²SCAN, the best at each charge that the defect held. A relaxation stops, often at its first step in the second functional, once it is predicted to gain under 4 meV more in the first or 8 meV in the second, and that gain is counted. One that runs out of steps may have up to 50 meV left. The size correction (after Kumagai and Oba) uses a static permittivity of 23 to 26 by axis. Of two sites it is on the one that is lowest at a charge of +1, by 0.97 eV in PBEsol. Its other charges were started only there, and on another site its levels may differ.", "VASP then ran DD-RSH-CAM on seven of the defect's structures and on the perfect cell, with the atoms held. Those are the states that were stable in r²SCAN or might become so, and the hybrid hasn't tested any other charge. The valence-band top is the perfect cell's highest level, moved by r²SCAN's step from its k-point to the true top, and the gap of 1.5 eV is DD-RSH-CAM's by our DFT code. DD-RSH-CAM's share of exact exchange falls from 100% at short range to 6% at long range, which is the inverse of the crystal's electronic permittivity, and is half way between at 0.3 Å. Where a band edge is made of d levels whose shell isn't full, DD-RSH-CAM's gap can be far too wide: by 1 to 3 eV in the monoxides from MnO to NiO (Liu et al., 2020, J. Phys.: Condens. Matter 32, 015502). In our tests it is 0.7 eV too wide in TiO₂, whose shell is empty, and in LiCoO₂, whose cobalt has no moment, it is 6.5 eV where HSE06 gives 4.2.", "A carrier is widely spread in the hybrid. In so small a cell its exchange with itself and the size correction then make its level too deep, so that isn't settled.", "A charge of +1 or −3 isn't counted, since its last carriers may belong to the host, and stay near the defect only in so small a cell. But it may be a real state of the defect.", "As the Fermi level rises through the gap, the defect's charge seems to go from +1 to 0, then −1, then −2, then −3. (+1/0) isn't settled, and came out 0.51 eV above the valence-band top and 1.01 eV below the conduction-band bottom. (0/−1) lies 0.85 eV above the valence-band top and 0.67 eV below the conduction-band bottom. (−1/−2) isn't settled, and came out 1.13 eV above the valence-band top and 0.39 eV below the conduction-band bottom. (−2/−3) isn't settled, and came out 1.40 eV above the valence-band top and 0.12 eV below the conduction-band bottom.", "Counting from the valence-band top, the study from r²SCAN's energies, in HSE06's gap of 1.7 eV, has (0/−1) at 0.91 eV. That puts (0/−1) 0.78 eV below HSE06's conduction-band bottom.", "At a charge of +1, its 3 nearest Ru (at first 2.48 to 2.53 Å away) move about 0.05 Å outwards, and its nearest Se (at first 2.51 Å away) moves about 0.2 Å inwards. At a charge of 0, with one unpaired electron and 61% of the atoms' spin on two Ru, its 3 nearest Ru (at first 2.48 to 2.53 Å away) move about 0.05 Å outwards, and its nearest Se (at first 2.51 Å away) moves about 0.2 Å inwards. At a charge of −1, its 3 nearest Ru (at first 2.48 to 2.53 Å away) move about 0.05 Å outwards, and its nearest Se (at first 2.51 Å away) moves about 0.2 Å inwards. At a charge of −2, with one unpaired electron and 62% of the atoms' spin on two Ru, its 3 nearest Ru (at first 2.48 to 2.53 Å away) move about 0.1 Å outwards, and its nearest Se (at first 2.51 Å away) moves about 0.2 Å inwards. At a charge of −3, with two unpaired electrons and 67% of the atoms' spin on three Ru, its 3 nearest Ru (at first 2.48 to 2.53 Å away) move about 0.1 Å outwards, and its nearest Se (at first 2.51 Å away) moves about 0.2 Å inwards.", "At a charge of −2 and −3 a carrier has a wide orbital, which in so small a cell gains up to 0.10 eV too much by exchange with itself, so it may be bound that much less.", "That near the conduction-band bottom, and at so high a charge, (−2/−3) may not lie in the gap at all, given the error of the correction for the cell's size.", "The remaining notes are on the crystal's structure and ground state.", "The crystal lies 33 meV per atom above another structure of this formula, one from our own calculations in space group P2_1/c.", "At its size, the gap in r²SCAN is typically 20 to 40% too narrow, by our tests, and can be under half the real one."], "on_the_method": {"known_error": "This sort of defect wasn't checked systematically, but donors' levels deeper than 0.1 eV were 0.4 eV from measured ones on average, and anion vacancies' 0.2 eV."}}, "run_times": {"this_property": ["Our DFT code, r²SCAN DFPT permittivity and Born charges with their ground state (12 atoms, 5×5×5 k-mesh, further k-points of its own for the field's response): 1.7 min on 16 vCPUs (Intel Xeon).", "Our DFT code, RPA@r²SCAN dielectric matrix at one q-point with its ground state (12 atoms, 4 k-points, 887 empty bands, 150 eV screening cutoff): 54 s on 16 vCPUs (Intel Xeon).", "Our DFT code, DD-RSH-CAM single point (12 atoms, 72 k-points): 4.7 min on 16 vCPUs (Intel Xeon).", "Our DFT code, DD-RSH-CAM's screened stand-in single point with band energies (12 atoms, 72 k-points, bands at 6 k-points): 9.2 min on 16 vCPUs (Intel Xeon).", "Our DFT code, r²SCAN single point (12 atoms, 48 k-points): 19 s on 4 vCPUs (Intel Xeon).", "Our DFT code, HSE06 single point with band energies (12 atoms, 72 k-points, bands at 6 k-points): 4.7 min on 16 vCPUs (Intel Xeon).", "Our DFT code, r²SCAN single point with band energies (12 atoms, 96 k-points, bands at 4 k-points): 29 s on 4 vCPUs (Intel Xeon).", "Our DFT code, r²SCAN DFPT Γ-point phonons, permittivity and Born charges with their ground state (12 atoms, 5×5×5 k-mesh, further k-points of its own for the field's response): 3.1 min on 16 vCPUs (Intel Xeon).", "pydefect, finite-size charge corrections, 35 runs: 1 to 4 s each on 4 vCPUs, summing to 86 s.", "Its runs, timed or not, include those on the perfect crystal, and the semilocal search for the defect's structures."]}}